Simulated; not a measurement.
{"formula": "Ti3V3Ir2", "space_group": "Pmm2", "property": "relaxed structure and formation energy", "method": {"name": "r²SCAN", "program": "dft", "known_error": "On magnetic metals in our tests, it missed measured formation enthalpies by 0.08 eV per atom and volumes by 2% on average. Its competing phases and elements may have used any of our builds. Put on one zero, their energies agreed within 0.13 meV per atom in nine of ten, but about one magnetic run in fifty ended in another state."}, "notes": ["A learned potential took the relaxation's first steps, and DFT finished it. No distortion of lower symmetry was looked for, except any that an order of spins or orbitals brings, so the crystal may be unstable against one.", "The values with spin–orbit coupling rest on a further run, with no atom moved and the spins started along c. All the others leave it out.", "The hull is built from a list of measured and predicted phases of these elements, in the same method. Most of those were relaxed by a learned potential and then loosely by DFT, which in a few left the potential's cell as it was.", "In our tests the cohesive energies of 22 transition metals missed by 0.4 eV per atom on average, and a compound carries its elements' errors in proportion.", "The states at the Fermi level are averaged over about 0.1 eV.", "A label such as Ti1 counts that element's sites, in the structure's order.", "The formation energy is relative to ω-Ti (lower in r²SCAN than its usual form), bcc V and fcc Ir."], "caution": "Some of these results are doubtful; see the notes after them.", "values": {"formation_energy_eV_per_atom": -0.579, "energy_above_hull_meV_per_atom": 61, "cohesive_energy_eV_per_atom": 5.87, "band_gap_eV": 0.0, "states_at_fermi_level_per_eV_per_atom": 0.7, "unenhanced_sommerfeld_coefficient_mJ_per_K2_per_mol_of_atoms": 1.65, "density_g_per_cm3": 9.76, "volume_Å3_per_atom": 14.48, "magnetic_order": "antiferromagnetic", "kind_of_order_is_decided_in_this_method": false, "net_moment_μB_per_formula_unit": 0.0, "formation_energy_with_spin_orbit_eV_per_atom": -0.586, "band_gap_with_spin_orbit_eV": 0.0, "states_at_fermi_level_with_spin_orbit_per_eV_per_atom": 0.71, "dimensions_of_bonding": 3, "is_polar": true, "nearest_neighbours_Å": {"V–V": 2.4, "Ti–V": 2.41, "Ti–Ti": 2.45, "V–Ir": 2.69, "Ti–Ir": 2.7}, "neighbours": {"Ti1": "6 V (1 at 2.41, 1 at 2.46 and 4 at 3.00 Å), 4 Ir (2 at 2.70 and 2 at 2.76 Å) and 4 Ti at 2.98 Å", "Ti2": "4 Ti (1 at 2.45, 1 at 2.48 and 2 at 2.98 Å), 4 Ir (2 at 2.71, 1 at 2.72 and 1 at 2.75 Å) and 6 V (4 at 2.98 and 2 at 2.99 Å)", "V1": "6 Ti (1 at 2.41, 1 at 2.46 and 4 at 2.98 Å), 4 Ir (2 at 2.69 and 2 at 2.75 Å) and 4 V at 3.00 Å", "V2": "4 V (1 at 2.40, 1 at 2.42 and 2 at 3.00 Å), 4 Ir (1 at 2.71, 1 at 2.72 and 2 at 2.75 Å) and 6 Ti (2 at 2.98, 2 at 2.99 and 2 at 3.00 Å)", "Ir1": "6 Ti (4 at 2.71 and 2 at 2.76 Å) and 6 V (2 at 2.71, 2 at 2.72 and 2 at 2.75 Å) [icosahedron]", "Ir2": "6 V (2 at 2.69 and 4 at 2.75 Å) and 6 Ti (2 at 2.70, 2 at 2.72 and 2 at 2.75 Å) [icosahedron]"}, "lowest_mixture_of_other_formulas": [{"formula": "Ti2VIr", "space_group": "Fm-3m", "share_of_atoms": 0.75, "formation_energy_eV_per_atom": -0.667, "structure_is_from": "the Materials Project"}, {"formula": "V3Ir", "space_group": "Pm-3n", "share_of_atoms": 0.25, "formation_energy_eV_per_atom": -0.563, "structure_is_from": "the Materials Project"}], "energy_above_that_mixture_meV_per_atom": 61}, "structure": {"cell": {"a": 4.822, "b": 4.934, "c": 4.868}, "sites": [["Ti", "1a", 0, 0, 0], ["Ti", "2h", 0.5, 0.2514, 0.2517], ["V", "1a", 0, 0, 0.5053], ["V", "2f", 0.2493, 0.5, 0.7531], ["Ir", "1b", 0, 0.5, 0.2552], ["Ir", "1c", 0.5, 0, 0.7485]], "relaxed_in": "r²SCAN", "before_relaxation": {"source": "a calculated one from the Open Quantum Materials Database", "space_group": "Pmm2", "cell": {"a": 4.841, "b": 4.909, "c": 4.861}, "sites": [["Ti", "1a", 0, 0, 0], ["Ti", "2h", 0.5, 0.2518, 0.2532], ["V", "1a", 0, 0, 0.5069], ["V", "2f", 0.2486, 0.5, 0.7542], ["Ir", "1b", 0, 0.5, 0.2569], ["Ir", "1c", 0.5, 0, 0.7498]]}}, "notes_on_the_results": {"notes": ["Another structure of this formula, one from OQMD in space group R32, lies 2 meV per atom below the crystal, which counts as a tie, and has nearly the same volume.", "The magnetic order is undecided, since the lowest states are too close to rank with confidence. DFT often gives a metal weak moments that the real one lacks, so this one's may not be real."]}, "run_times": {"relaxation_and_ground_state": ["The learned potential PET-OMat, first guess at the structure, which DFT may not use (8 atoms): 8 s on 4 vCPUs (AMD EPYC).", "r²SCAN single point, 12 runs: from 9 s (8 atoms, 250 k-points, light settings) to 66 s (16 atoms, 5×5×5 k-mesh, spin-polarised, light settings) on 4 vCPUs (AMD EPYC), summing to 6.2 min.", "r²SCAN single point, 17 runs (spin-polarised): from 16 s (16 atoms, 144 k-points, light settings) to 66 s (32 atoms, 72 k-points, light settings) on 16 vCPUs (AMD EPYC), summing to 8.1 min.", "r²SCAN relaxation, 5 runs (spin-polarised): from 19 s (8 atoms, 320 k-points, 5 steps) to 75 s (16 atoms, 160 k-points, 6 steps) on 16 vCPUs (AMD EPYC), summing to 3.2 min.", "r²SCAN single point with band energies (16 atoms, 392 k-points, bands at 195 k-points, spin-polarised): 76 s on 16 vCPUs (AMD EPYC).", "r²SCAN single point with density of states (16 atoms, 72 k-points, 576-point k-mesh for the density of states, spin-polarised): 33 s on 16 vCPUs (AMD EPYC).", "r²SCAN+SOC single point with density of states (16 atoms, 72 k-points, 576-point k-mesh for the density of states): 1.7 min on 16 vCPUs (AMD EPYC).", "Together these used 4.4 vCPU-hours."]}}